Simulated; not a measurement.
{"formula": "Sr3Ca7Pt4", "space_group": "C2/m", "property": "orbital make-up of the electronic states", "method": {"name": "r²SCAN, with Löwdin's projections of the states", "program": "our DFT code", "known_error": "In our tests on 61 crystals, our DFT code and VASP agreed within 0.05 eV on a centre and 1 point on a share nine times in ten, but another choice of orbitals often changes a share by 10 to 60% of itself, and typically moves a centre by 0.1 eV, or by 0.3 for an early metal's d and 0.7 for a metal's p."}, "notes": ["Our DFT code projects the states on free atoms' orbitals, made orthogonal by Löwdin's method, and our own script averages over energy, so counts and shares are approximate.", "A shell's centre is the mean energy of the middle 80% of its filled states, over all its element's atoms, and its marks are the means around their 10% and 90% points. Its count includes its share of the bonds, so a formally empty shell has one too.", "Energies are from the Fermi level, and states are counted down to −12 eV. A shell may have gaps between its marks, so its centre is a mean and needn't be a level. Weight in a distant band can pull a mark far out, and the centre too.", "Densities of states are of both spins, and are converged to about 5%, except beside narrow peaks and in dips. Those at the Fermi level are averaged over about 0.1 eV, so beside a steep edge they take in its tail.", "The rest of the states lies in shells that aren't named, such as most elements' outer s, or in no orbital, as between the atoms. Most metals' empty p shells aren't projected on, so their neighbours' counts and shares take in part of that weight.", "The empty d shells of Sr and Ca are projected on for the shares, and not for the counts.", "The d shells of Sr and Ca are wide enough to take in part of the neighbours' states, so their weight at the Fermi level can be too high.", "These states are calculated without spin–orbit coupling, which would split Pt 5d."], "structure": {"cell": {"a": 18.359, "b": 4.567, "c": 11.778, "beta": 121.34}, "sites": [["Sr", "2a", 0, 0, 0], ["Sr", "4i", 0.3086, 0, 0.2879], ["Ca", "2c", 0, 0, 0.5], ["Ca", "4i", 0.1735, 0, 0.4242], ["Ca", "4i", 0.3165, 0, 0.9734], ["Ca", "4i", 0.4906, 0, 0.7368], ["Pt", "4i", 0.111, 0, 0.8271], ["Pt", "4i", 0.3207, 0, 0.7204]], "relaxed_in": "r²SCAN", "starting_structure": "a calculated one from the Alexandria database"}, "values": {"filled_shells": {"Pt 5d": {"electrons_per_atom": 9.5, "centre_eV": -2.9, "lower_mark_eV": -3.2, "upper_mark_eV": -2.7}}, "states_at_the_fermi_level_per_eV_per_atom": 0.59, "mean_states_per_eV_per_atom_in_ranges_from_the_fermi_level": {"−1.5 to 0 eV": 0.45, "−0.3 to 0 eV": 0.5, "0 to 0.3 eV": 0.53, "0 to 1.5 eV": 0.89}, "shares_at_the_fermi_level_percent": {"Ca 3d": 40, "Sr 4d": 19, "Pt 5d": 6, "the rest": 35}, "states_at_the_fermi_level_per_eV_per_atom_of_its_element": {"Sr 4d": 0.51, "Ca 3d": 0.47, "Pt 5d": 0.12}}, "ground_state": {"method": "r²SCAN", "program": "our DFT code", "energy_above_hull_meV_per_atom": 97, "magnetic_order": "none"}, "notes_on_the_results": {"notes": ["Within 1.5 eV of the Fermi level the density of states, per eV and atom and averaged over about 0.1 eV, is highest (1.15) at +1.10 eV. Within 1.5 eV of the Fermi level it is lowest (0.30) at the lower end of that range."]}, "run_times": {"this_property": ["Our DFT code, r²SCAN single point with density of states, 2 runs (14 atoms, 8×8×8 k-mesh, 16×16×16 k-mesh for the density of states): 6.8 min each on 16 vCPUs (Intel Xeon).", "Of these, the runs added for the analysis of the shells (methods run: r²SCAN) used 1.8 vCPU-hours.", "Of these, the runs added for the analysis of the Fermi level (methods run: r²SCAN) used 1.8 vCPU-hours.", "A calculation may also rest on runs that weren't added for it."]}}